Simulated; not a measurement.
{"material": "amorphous Ti₀.₉Al₀.₁O₁.₁₉N₀.₅₁ on GaN", "family": "amorphous insulators on GaN and silicon carbide", "design": {"channel": "GaN", "host": "Ti", "guest": "Al", "share": 0.1, "nitrogen": 0.3}, "what": "one periodic stack of amorphous Ti₀.₉Al₀.₁O₁.₁₉N₀.₅₁ and GaN(0001), with two interfaces", "formula": "Al4Ga120Ti39H18N144O57", "method": "Quenched from the melt with the learned potential PET-MAD, and partly relaxed in r²SCAN with the channel's inner planes held. The barriers use this stack's line-up, HSE06 edges for the channel, and dielectric-dependent PBE0 edges for the vibrating glass. The channel is two mirrored halves, whose backs are capped with hydrogen and face each other across a gap.", "check_against_measurements": {"summary": "Barriers for holes were compared with 18 photoemission values from three groups, mostly of simple oxides on GaN. A change of insulator within one group's values was 0.63 eV off, against 1.03 eV for predicting no change, but among the metal oxides alone it was hardly better than predicting no change. Barriers for electrons failed the same check (1.6 eV off, no better than no change), and oxynitrides, the interface's own dipole and the other properties are unchecked.", "properties": {"barrier for holes": {"bar": "missed, with an error in a change of 0.63 eV, where 0.5 was allowed and predicting no change gives 1.03", "least_change_taken_as_resolved": "0.65 eV"}}, "failed": {"barrier for electrons": "an error in a change of 1.63 eV, against a bar of 0.50 and 1.60 for predicting no change"}}, "known_limit": "Against 12 measured cases on GaN and SiC, ten of this method's conduction edges were within about 0.8 eV, as often high as low. MgO's was about 3 eV too low, and that of an oxide of Al and Ti 1.5 eV too high. So a change in the barrier for electrons between insulators was no better than predicting none.", "caveats": ["By our own rule, a cell is partly crystallised if its cations' strongest Bragg peak is over half a perfect crystal's. Glassy ones have 0.15 to 0.4 of it, and some lie between.", "The hybrid's gaps of these glasses can miss those of real films by about 2 eV either way. Silica's is 9.9 eV against a measured 8.9 (Afanas'ev and Stesmans, 2000), and MgO's barriers on GaN are 2.3 eV for holes and 0.1 for electrons, against a measured 1.2 and 2.8 (Supardan and colleagues, 2019)."], "why_null": "On GaN, this method put the conduction edge about 3 eV too low for MgO, and 1.5 eV too high for an oxide of Al and Ti, so it gives no barrier for electrons for insulators like those.", "against_photoemission": "This very pair wasn't compared. In the check's TiO₂ on GaN, the insulator's conduction edge over the channel's valence edge is 0.53 eV above one group's measured value, and the barrier for holes is 0.34 eV above one group's measured value. Nitrogen moves the valence edge, and this design may miss by another amount.", "quench_ps": 13.8, "partly_crystallised": false, "strongest_bragg_peak_of_the_cations": 0.246, "barriers_ev": {"electrons": null, "holes": -0.191}, "r2scan_gap_at_one_k_point_ev": 2.08, "largest_force_left_ev_angstrom": 0.131, "structure_from_learned_potential": {"lattice_angstrom": [[9.567, 5.524, 0.0], [-9.567, 5.524, 0.0], [0.0, 0.0, 45.948]], "sites_fractional": [["Ga", 0.998, 0.4966, 0.6089], ["Ga", 0.1653, 0.8354, 0.6121], ["Ga", 0.9996, 0.9995, 0.609], ["Ga", 0.1636, 0.3326, 0.6066], ["Ga", 0.3315, 0.6642, 0.6111], ["Ga", 0.3329, 0.1664, 0.6081], ["Ga", 0.4996, 0.4959, 0.6113], ["Ga", 0.6689, 0.8327, 0.6102], ["Ga", 0.5021, 0.0035, 0.6108], ["Ga", 0.6639, 0.3298, 0.6142], ["Ga", 0.8346, 0.6643, 0.6095], ["Ga", 0.831, 0.1626, 0.6127], ["N", 0.1655, 0.6683, 0.5974], ["N", 0.3319, 0.998, 0.5967], ["N", 0.1662, 0.1655, 0.595], ["N", 0.3353, 0.4991, 0.5967], ["N", 0.5005, 0.8334, 0.5981], ["N", 0.502, 0.3325, 0.5969], ["N", 0.6646, 0.6635, 0.5967], ["N", 0.8324, 0.9995, 0.5965], ["N", 0.6689, 0.1682, 0.5973], ["N", 0.8288, 0.4944, 0.5971], ["N", 0.0003, 0.8328, 0.5964], ["N", 0.9944, 0.3278, 0.5953], ["Ga", 0.1666, 0.6674, 0.5545], ["Ga", 0.333, 0.9991, 0.5541], ["Ga", 0.1666, 0.1661, 0.5531], ["Ga", 0.3347, 0.5005, 0.554], ["Ga", 0.5003, 0.8337, 0.5547], ["Ga", 0.5016, 0.3339, 0.5543], ["Ga", 0.6663, 0.6662, 0.5542], ["Ga", 0.8331, 0.0007, 0.5541], ["Ga", 0.6677, 0.1678, 0.5549], ["Ga", 0.8317, 0.4981, 0.5544], ["Ga", 0.0005, 0.8333, 0.554], ["Ga", 0.998, 0.3318, 0.5535], ["N", 0.0, 0.5, 0.5402], ["N", 0.1667, 0.8333, 0.5402], ["N", 0.0, 0.0, 0.5402], ["N", 0.1667, 0.3333, 0.5402], ["N", 0.3333, 0.6667, 0.5402], ["N", 0.3333, 0.1667, 0.5402], ["N", 0.5, 0.5, 0.5402], ["N", 0.6667, 0.8333, 0.5402], ["N", 0.5, 0.0, 0.5402], ["N", 0.6667, 0.3333, 0.5402], ["N", 0.8333, 0.6667, 0.5402], ["N", 0.8333, 0.1667, 0.5402], ["Ga", 0.0, 0.5, 0.4976], ["Ga", 0.1667, 0.8333, 0.4976], ["Ga", 0.0, 0.0, 0.4976], ["Ga", 0.1667, 0.3333, 0.4976], ["Ga", 0.3333, 0.6667, 0.4976], ["Ga", 0.3333, 0.1667, 0.4976], ["Ga", 0.5, 0.5, 0.4976], ["Ga", 0.6667, 0.8333, 0.4976], ["Ga", 0.5, 0.0, 0.4976], ["Ga", 0.6667, 0.3333, 0.4976], ["Ga", 0.8333, 0.6667, 0.4976], ["Ga", 0.8333, 0.1667, 0.4976], ["N", 0.1667, 0.6667, 0.4837], ["N", 0.3333, 1.0, 0.4837], ["N", 0.1667, 0.1667, 0.4837], ["N", 0.3333, 0.5, 0.4837], ["N", 0.5, 0.8333, 0.4837], ["N", 0.5, 0.3333, 0.4837], ["N", 0.6667, 0.6667, 0.4837], ["N", 0.8333, 1.0, 0.4837], ["N", 0.6667, 0.1667, 0.4837], ["N", 0.8333, 0.5, 0.4837], ["N", 0.0, 0.8333, 0.4837], ["N", 1.0, 0.3333, 0.4837], ["Ga", 0.1667, 0.6667, 0.4411], ["Ga", 0.3333, 1.0, 0.4411], ["Ga", 0.1667, 0.1667, 0.4411], ["Ga", 0.3333, 0.5, 0.4411], ["Ga", 0.5, 0.8333, 0.4411], ["Ga", 0.5, 0.3333, 0.4411], ["Ga", 0.6667, 0.6667, 0.4411], ["Ga", 0.8333, 1.0, 0.4411], ["Ga", 0.6667, 0.1667, 0.4411], ["Ga", 0.8333, 0.5, 0.4411], ["Ga", 0.0, 0.8333, 0.4411], ["Ga", 1.0, 0.3333, 0.4411], ["N", 0.0, 0.5, 0.4271], ["N", 0.1667, 0.8333, 0.4271], ["N", 0.0, 0.0, 0.4271], ["N", 0.1667, 0.3333, 0.4271], ["N", 0.3333, 0.6667, 0.4271], ["N", 0.3333, 0.1667, 0.4271], ["N", 0.5, 0.5, 0.4271], ["N", 0.6667, 0.8333, 0.4271], ["N", 0.5, 0.0, 0.4271], ["N", 0.6667, 0.3333, 0.4271], ["N", 0.8333, 0.6667, 0.4271], ["N", 0.8333, 0.1667, 0.4271], ["Ga", 0.0, 0.5, 0.3845], ["Ga", 0.1667, 0.8333, 0.3845], ["Ga", 0.0, 0.0, 0.3845], ["Ga", 0.1667, 0.3333, 0.3845], ["Ga", 0.3333, 0.6667, 0.3845], ["Ga", 0.3333, 0.1667, 0.3845], ["Ga", 0.5, 0.5, 0.3845], ["Ga", 0.6667, 0.8333, 0.3845], ["Ga", 0.5, 0.0, 0.3845], ["Ga", 0.6667, 0.3333, 0.3845], ["Ga", 0.8333, 0.6667, 0.3845], ["Ga", 0.8333, 0.1667, 0.3845], ["N", 0.1667, 0.6667, 0.3706], ["N", 0.3333, 1.0, 0.3706], ["N", 0.1667, 0.1667, 0.3706], ["N", 0.3333, 0.5, 0.3706], ["N", 0.5, 0.8333, 0.3706], ["N", 0.5, 0.3333, 0.3706], ["N", 0.6667, 0.6667, 0.3706], ["N", 0.8333, 1.0, 0.3706], ["N", 0.6667, 0.1667, 0.3706], ["N", 0.8333, 0.5, 0.3706], ["N", 0.0, 0.8333, 0.3706], ["N", 1.0, 0.3333, 0.3706], ["H", 0.3333, 1.0, 0.3484], ["H", 0.1667, 0.1667, 0.3484], ["H", 0.3333, 0.5, 0.3484], ["H", 0.5, 0.8333, 0.3484], ["H", 0.6667, 0.6667, 0.3484], ["H", 0.6667, 0.1667, 0.3484], ["H", 0.8333, 0.5, 0.3484], ["H", 0.0, 0.8333, 0.3484], ["H", 1.0, 0.3333, 0.3484], ["Ga", 0.001, 0.504, 0.9992], ["Ga", 0.1715, 0.8388, 0.0007], ["Ga", 0.0054, 0.0076, 0.0002], ["Ga", 0.1711, 0.3383, 1.0], ["Ga", 0.3371, 0.6669, 0.9985], ["Ga", 0.3379, 0.1705, 0.0011], ["Ga", 0.5047, 0.5035, 0.9981], ["Ga", 0.6684, 0.8357, 0.0013], ["Ga", 0.5039, 0.0041, 0.9999], ["Ga", 0.6688, 0.3361, 0.9981], ["Ga", 0.838, 0.674, 0.0021], ["Ga", 0.8358, 0.17, 0.0016], ["N", 0.1689, 0.6681, 0.0134], ["N", 0.3382, 0.0038, 0.0142], ["N", 0.1719, 0.1721, 0.0145], ["N", 0.3391, 0.5027, 0.0138], ["N", 0.5003, 0.8353, 0.0135], ["N", 0.5061, 0.3391, 0.0137], ["N", 0.6682, 0.6675, 0.0145], ["N", 0.8359, 0.0032, 0.0142], ["N", 0.6704, 0.1723, 0.0141], ["N", 0.8349, 0.5035, 0.0131], ["N", 0.0045, 0.8402, 0.0148], ["N", 0.0027, 0.339, 0.0136], ["Ga", 0.1672, 0.6665, 0.0561], ["Ga", 0.3342, 0.0005, 0.0567], ["Ga", 0.1675, 0.1675, 0.0567], ["Ga", 0.3346, 0.5005, 0.0561], ["Ga", 0.4994, 0.8332, 0.0562], ["Ga", 0.5014, 0.3349, 0.0562], ["Ga", 0.666, 0.6659, 0.0567], ["Ga", 0.8338, 0.0002, 0.0568], ["Ga", 0.6669, 0.1677, 0.0565], ["Ga", 0.8334, 0.4998, 0.0562], ["Ga", 0.0009, 0.8345, 0.057], ["Ga", 0.0008, 0.3346, 0.0564], ["N", 0.0, 0.5, 0.0705], ["N", 0.1667, 0.8333, 0.0705], ["N", 0.0, 0.0, 0.0705], ["N", 0.1667, 0.3333, 0.0705], ["N", 0.3333, 0.6667, 0.0705], ["N", 0.3333, 0.1667, 0.0705], ["N", 0.5, 0.5, 0.0705], ["N", 0.6667, 0.8333, 0.0705], ["N", 0.5, 0.0, 0.0705], ["N", 0.6667, 0.3333, 0.0705], ["N", 0.8333, 0.6667, 0.0705], ["N", 0.8333, 0.1667, 0.0705], ["Ga", 0.0, 0.5, 0.113], ["Ga", 0.1667, 0.8333, 0.113], ["Ga", 0.0, 0.0, 0.113], ["Ga", 0.1667, 0.3333, 0.113], ["Ga", 0.3333, 0.6667, 0.113], ["Ga", 0.3333, 0.1667, 0.113], ["Ga", 0.5, 0.5, 0.113], ["Ga", 0.6667, 0.8333, 0.113], ["Ga", 0.5, 0.0, 0.113], ["Ga", 0.6667, 0.3333, 0.113], ["Ga", 0.8333, 0.6667, 0.113], ["Ga", 0.8333, 0.1667, 0.113], ["N", 0.1667, 0.6667, 0.127], ["N", 0.3333, 1.0, 0.127], ["N", 0.1667, 0.1667, 0.127], ["N", 0.3333, 0.5, 0.127], ["N", 0.5, 0.8333, 0.127], ["N", 0.5, 0.3333, 0.127], ["N", 0.6667, 0.6667, 0.127], ["N", 0.8333, 1.0, 0.127], ["N", 0.6667, 0.1667, 0.127], ["N", 0.8333, 0.5, 0.127], ["N", 0.0, 0.8333, 0.127], ["N", 1.0, 0.3333, 0.127], ["Ga", 0.1667, 0.6667, 0.1696], ["Ga", 0.3333, 1.0, 0.1696], ["Ga", 0.1667, 0.1667, 0.1696], ["Ga", 0.3333, 0.5, 0.1696], ["Ga", 0.5, 0.8333, 0.1696], ["Ga", 0.5, 0.3333, 0.1696], ["Ga", 0.6667, 0.6667, 0.1696], ["Ga", 0.8333, 1.0, 0.1696], ["Ga", 0.6667, 0.1667, 0.1696], ["Ga", 0.8333, 0.5, 0.1696], ["Ga", 0.0, 0.8333, 0.1696], ["Ga", 1.0, 0.3333, 0.1696], ["N", 0.0, 0.5, 0.1835], ["N", 0.1667, 0.8333, 0.1835], ["N", 0.0, 0.0, 0.1835], ["N", 0.1667, 0.3333, 0.1835], ["N", 0.3333, 0.6667, 0.1835], ["N", 0.3333, 0.1667, 0.1835], ["N", 0.5, 0.5, 0.1835], ["N", 0.6667, 0.8333, 0.1835], ["N", 0.5, 0.0, 0.1835], ["N", 0.6667, 0.3333, 0.1835], ["N", 0.8333, 0.6667, 0.1835], ["N", 0.8333, 0.1667, 0.1835], ["Ga", 0.0, 0.5, 0.2261], ["Ga", 0.1667, 0.8333, 0.2261], ["Ga", 0.0, 0.0, 0.2261], ["Ga", 0.1667, 0.3333, 0.2261], ["Ga", 0.3333, 0.6667, 0.2261], ["Ga", 0.3333, 0.1667, 0.2261], ["Ga", 0.5, 0.5, 0.2261], ["Ga", 0.6667, 0.8333, 0.2261], ["Ga", 0.5, 0.0, 0.2261], ["Ga", 0.6667, 0.3333, 0.2261], ["Ga", 0.8333, 0.6667, 0.2261], ["Ga", 0.8333, 0.1667, 0.2261], ["N", 0.1667, 0.6667, 0.24], ["N", 0.3333, 1.0, 0.24], ["N", 0.1667, 0.1667, 0.24], ["N", 0.3333, 0.5, 0.24], ["N", 0.5, 0.8333, 0.24], ["N", 0.5, 0.3333, 0.24], ["N", 0.6667, 0.6667, 0.24], ["N", 0.8333, 1.0, 0.24], ["N", 0.6667, 0.1667, 0.24], ["N", 0.8333, 0.5, 0.24], ["N", 0.0, 0.8333, 0.24], ["N", 1.0, 0.3333, 0.24], ["H", 0.3333, 1.0, 0.2622], ["H", 0.1667, 0.1667, 0.2622], ["H", 0.3333, 0.5, 0.2622], ["H", 0.5, 0.8333, 0.2622], ["H", 0.6667, 0.6667, 0.2622], ["H", 0.6667, 0.1667, 0.2622], ["H", 0.8333, 0.5, 0.2622], ["H", 0.0, 0.8333, 0.2622], ["H", 1.0, 0.3333, 0.2622], ["O", 0.7831, 0.2393, 0.7938], ["O", 0.9973, 0.4665, 0.6479], ["Ti", 0.9553, 0.3885, 0.7746], ["O", 0.1879, 0.3497, 0.8497], ["N", 0.3, 0.3094, 0.6954], ["Ti", 0.8886, 0.8912, 0.819], ["Ti", 0.7356, 0.7882, 0.7315], ["O", 0.8446, 0.1705, 0.96], ["N", 0.8906, 0.5859, 0.8589], ["O", 0.2075, 0.7766, 0.8013], ["Ti", 0.0218, 0.8634, 0.9452], ["N", 0.7209, 0.92, 0.7052], ["O", 0.671, 0.6431, 0.8591], ["N", 0.4548, 0.6124, 0.8164], ["Ti", 0.6825, 0.1837, 0.6759], ["Ti", 0.4816, 0.3158, 0.937], ["Al", 0.7979, 0.1111, 0.822], ["Ti", 0.9929, 0.5166, 0.7165], ["O", 0.6635, 0.807, 0.962], ["O", 0.3206, 0.1872, 0.6483], ["O", 0.1378, 0.3155, 0.6469], ["O", 0.1661, 0.6013, 0.8506], ["O", 0.9582, 0.7698, 0.8062], ["O", 0.017, 0.8514, 0.9058], ["O", 0.9159, 0.8516, 0.6942], ["O", 0.6073, 0.988, 0.8075], ["Ti", 0.6852, 0.6614, 0.6667], ["N", 0.6017, 0.0842, 0.7109], ["Ti", 0.681, 0.6837, 0.9413], ["N", 0.1326, 0.4581, 0.7005], ["O", 0.6535, 0.624, 0.7066], ["N", 0.8436, 0.6654, 0.6505], ["Ti", 0.8504, 0.9917, 0.6773], ["N", 0.6142, 0.813, 0.7552], ["Ti", 0.0777, 0.414, 0.8371], ["O", 0.7051, 0.8265, 0.6504], ["Ti", 0.523, 0.871, 0.7202], ["O", 0.5434, 0.031, 0.9606], ["O", 0.5162, 0.2343, 0.9033], ["Ti", 0.3056, 0.4771, 0.79], ["O", 0.3771, 0.8498, 0.69], ["Ti", 0.5544, 0.793, 0.7937], ["O", 0.8309, 0.715, 0.753], ["Ti", 0.8291, 0.5995, 0.7849], ["Ti", 0.9888, 0.3344, 0.6709], ["Ti", 0.2166, 0.2958, 0.8854], ["N", 0.8836, 0.2859, 0.8475], ["O", 0.9351, 0.8847, 0.8576], ["N", 0.1606, 0.3352, 0.9585], ["N", 0.3911, 0.9021, 0.7462], ["O", 0.7116, 0.7928, 0.8092], ["Ti", 0.2547, 0.7419, 0.7663], ["N", 0.0251, 0.2011, 0.9002], ["O", 0.8697, 0.5837, 0.7032], ["Ti", 0.1596, 0.329, 0.7229], ["Ti", 0.4499, 0.2264, 0.8665], ["N", 0.1122, 0.4149, 0.7977], ["O", 0.4237, 0.6775, 0.7106], ["O", 0.9206, 0.0622, 0.8089], ["O", 0.7099, 0.7798, 0.9065], ["Ti", 0.4409, 0.335, 0.7674], ["O", 0.3748, 0.1881, 0.9616], ["O", 0.2745, 0.4994, 0.8995], ["O", 0.9942, 0.3085, 0.7458], ["O", 0.5684, 0.339, 0.7127], ["Ti", 0.8237, 0.6877, 0.8793], ["Ti", 0.7929, 0.4266, 0.8356], ["Al", 0.1035, 0.9506, 0.8744], ["Ti", 0.4593, 0.086, 0.7316], ["O", 0.3242, 0.6409, 0.6501], ["N", 0.3134, 0.638, 0.9573], ["O", 0.6374, 0.3045, 0.6549], ["N", 0.8182, 0.145, 0.6554], ["O", 0.1715, 0.8623, 0.6533], ["N", 0.2943, 0.3732, 0.7538], ["Ti", 0.5426, 0.5215, 0.8311], ["Ti", 0.2836, 0.6544, 0.6867], ["O", 0.7632, 0.0125, 0.8571], ["O", 0.3341, 0.3223, 0.9171], ["N", 0.5106, 0.5076, 0.9543], ["N", 0.6988, 0.5028, 0.8132], ["N", 0.6908, 0.0472, 0.9071], ["O", 0.4487, 0.3852, 0.8616], ["Ti", 0.0809, 0.7118, 0.8319], ["O", 0.9923, 0.5284, 0.9568], ["N", 0.678, 0.3372, 0.9554], ["O", 0.0899, 0.5862, 0.7521], ["O", 0.1921, 0.6978, 0.9066], ["Ti", 0.1605, 0.1882, 0.667], ["N", 0.1638, 0.8359, 0.9596], ["Ti", 0.7097, 0.4999, 0.7281], ["O", 0.8488, 0.7073, 0.9609], ["Ti", 0.3189, 0.4816, 0.9394], ["O", 0.8542, 0.336, 0.6957], ["O", 0.9394, 0.5208, 0.8067], ["O", 0.401, 0.3667, 0.8036], ["Ti", 0.4442, 0.2998, 0.6802], ["O", 0.014, 0.0226, 0.6491], ["O", 0.2389, 0.1276, 0.8731], ["Ti", 0.6838, 0.1502, 0.9388], ["Ti", 0.9835, 0.7453, 0.6786], ["O", 0.1128, 0.6788, 0.6961], ["O", 0.4608, 0.7809, 0.8781], ["O", 0.3575, 0.6611, 0.7742], ["Ti", 0.011, 0.1766, 0.9425], ["O", 0.3599, 0.0932, 0.6967], ["N", 0.5773, 0.2293, 0.837], ["O", 0.1664, 0.8589, 0.8543], ["O", 0.0215, 0.1673, 0.6957], ["Al", 0.2834, 0.6516, 0.8818], ["Ti", 0.6435, 0.8848, 0.8855], ["Ti", 0.5845, 0.1525, 0.8003], ["O", 0.607, 0.4948, 0.7609], ["Al", 0.3424, 0.9645, 0.6706], ["O", 0.8302, 0.3209, 0.9102], ["Ti", 0.8272, 0.4585, 0.9324], ["Ti", 0.8532, 0.1875, 0.8847], ["N", 0.4841, 0.1824, 0.7699], ["Ti", 0.1778, 0.6824, 0.9443], ["O", 0.8302, 0.4615, 0.7528], ["O", 0.5323, 0.4964, 0.6525], ["O", 0.4985, 0.0334, 0.65], ["O", 0.7617, 0.5655, 0.9134], ["N", 0.0188, 0.0227, 0.9584]]}, "structure_after_r2scan": {"lattice_angstrom": [[9.567, 5.524, 0.0], [-9.567, 5.524, 0.0], [0.0, 0.0, 45.948]], "sites_fractional": [["Ga", 0.998, 0.4975, 0.6094], ["Ga", 0.1651, 0.834, 0.6126], ["Ga", 0.9969, 0.9972, 0.6092], ["Ga", 0.1641, 0.3329, 0.607], ["Ga", 0.3309, 0.6646, 0.6101], ["Ga", 0.332, 0.1658, 0.6087], ["Ga", 0.5016, 0.5021, 0.6112], ["Ga", 0.6679, 0.8332, 0.6083], ["Ga", 0.5001, 0.0017, 0.6112], ["Ga", 0.6605, 0.3287, 0.6145], ["Ga", 0.8323, 0.6656, 0.613], ["Ga", 0.8291, 0.164, 0.6114], ["N", 0.1644, 0.6678, 0.5971], ["N", 0.331, 0.998, 0.5969], ["N", 0.1645, 0.1643, 0.5955], ["N", 0.334, 0.4992, 0.5964], ["N", 0.4989, 0.8334, 0.5972], ["N", 0.4998, 0.3339, 0.5975], ["N", 0.6678, 0.6658, 0.596], ["N", 0.8336, 0.0021, 0.5957], ["N", 0.6657, 0.1679, 0.5972], ["N", 0.8276, 0.496, 0.5984], ["N", 0.9993, 0.8313, 0.5973], ["N", 0.9952, 0.3294, 0.5955], ["Ga", 0.1663, 0.6674, 0.5545], ["Ga", 0.3327, 0.9989, 0.5544], ["Ga", 0.1663, 0.1659, 0.5534], ["Ga", 0.3345, 0.5005, 0.5539], ["Ga", 0.4998, 0.8338, 0.5544], ["Ga", 0.5012, 0.3341, 0.5547], ["Ga", 0.6674, 0.6662, 0.5541], ["Ga", 0.8337, 0.0012, 0.5537], ["Ga", 0.6668, 0.1676, 0.5548], ["Ga", 0.8313, 0.4992, 0.5553], ["Ga", 0.9998, 0.8323, 0.5547], ["Ga", 0.9984, 0.3324, 0.5536], ["N", 0.0, 0.5, 0.5402], ["N", 0.1667, 0.8333, 0.5402], ["N", 0.0, 0.0, 0.5402], ["N", 0.1667, 0.3333, 0.5402], ["N", 0.3333, 0.6667, 0.5402], ["N", 0.3333, 0.1667, 0.5402], ["N", 0.5, 0.5, 0.5402], ["N", 0.6667, 0.8333, 0.5402], ["N", 0.5, 0.0, 0.5402], ["N", 0.6667, 0.3333, 0.5402], ["N", 0.8333, 0.6667, 0.5402], ["N", 0.8333, 0.1667, 0.5402], ["Ga", 0.0, 0.5, 0.4976], ["Ga", 0.1667, 0.8333, 0.4976], ["Ga", 0.0, 0.0, 0.4976], ["Ga", 0.1667, 0.3333, 0.4976], ["Ga", 0.3333, 0.6667, 0.4976], ["Ga", 0.3333, 0.1667, 0.4976], ["Ga", 0.5, 0.5, 0.4976], ["Ga", 0.6667, 0.8333, 0.4976], ["Ga", 0.5, 0.0, 0.4976], ["Ga", 0.6667, 0.3333, 0.4976], ["Ga", 0.8333, 0.6667, 0.4976], ["Ga", 0.8333, 0.1667, 0.4976], ["N", 0.1667, 0.6667, 0.4837], ["N", 0.3333, 1.0, 0.4837], ["N", 0.1667, 0.1667, 0.4837], ["N", 0.3333, 0.5, 0.4837], ["N", 0.5, 0.8333, 0.4837], ["N", 0.5, 0.3333, 0.4837], ["N", 0.6667, 0.6667, 0.4837], ["N", 0.8333, 1.0, 0.4837], ["N", 0.6667, 0.1667, 0.4837], ["N", 0.8333, 0.5, 0.4837], ["N", 0.0, 0.8333, 0.4837], ["N", 1.0, 0.3333, 0.4837], ["Ga", 0.1667, 0.6667, 0.4411], ["Ga", 0.3333, 1.0, 0.4411], ["Ga", 0.1667, 0.1667, 0.4411], ["Ga", 0.3333, 0.5, 0.4411], ["Ga", 0.5, 0.8333, 0.4411], ["Ga", 0.5, 0.3333, 0.4411], ["Ga", 0.6667, 0.6667, 0.4411], ["Ga", 0.8333, 1.0, 0.4411], ["Ga", 0.6667, 0.1667, 0.4411], ["Ga", 0.8333, 0.5, 0.4411], ["Ga", 0.0, 0.8333, 0.4411], ["Ga", 1.0, 0.3333, 0.4411], ["N", 0.0, 0.5, 0.4271], ["N", 0.1667, 0.8333, 0.4271], ["N", 0.0, 0.0, 0.4271], ["N", 0.1667, 0.3333, 0.4271], ["N", 0.3333, 0.6667, 0.4271], ["N", 0.3333, 0.1667, 0.4271], ["N", 0.5, 0.5, 0.4271], ["N", 0.6667, 0.8333, 0.4271], ["N", 0.5, 0.0, 0.4271], ["N", 0.6667, 0.3333, 0.4271], ["N", 0.8333, 0.6667, 0.4271], ["N", 0.8333, 0.1667, 0.4271], ["Ga", 0.0, 0.5, 0.3845], ["Ga", 0.1667, 0.8333, 0.3845], ["Ga", 0.0, 0.0, 0.3845], ["Ga", 0.1667, 0.3333, 0.3845], ["Ga", 0.3333, 0.6667, 0.3845], ["Ga", 0.3333, 0.1667, 0.3845], ["Ga", 0.5, 0.5, 0.3845], ["Ga", 0.6667, 0.8333, 0.3845], ["Ga", 0.5, 0.0, 0.3845], ["Ga", 0.6667, 0.3333, 0.3845], ["Ga", 0.8333, 0.6667, 0.3845], ["Ga", 0.8333, 0.1667, 0.3845], ["N", 0.1667, 0.6667, 0.3706], ["N", 0.3333, 1.0, 0.3706], ["N", 0.1667, 0.1667, 0.3706], ["N", 0.3333, 0.5, 0.3706], ["N", 0.5, 0.8333, 0.3706], ["N", 0.5, 0.3333, 0.3706], ["N", 0.6667, 0.6667, 0.3706], ["N", 0.8333, 1.0, 0.3706], ["N", 0.6667, 0.1667, 0.3706], ["N", 0.8333, 0.5, 0.3706], ["N", 0.0, 0.8333, 0.3706], ["N", 1.0, 0.3333, 0.3706], ["H", 0.3333, 1.0, 0.3484], ["H", 0.1667, 0.1667, 0.3484], ["H", 0.3333, 0.5, 0.3484], ["H", 0.5, 0.8333, 0.3484], ["H", 0.6667, 0.6667, 0.3484], ["H", 0.6667, 0.1667, 0.3484], ["H", 0.8333, 0.5, 0.3484], ["H", 0.0, 0.8333, 0.3484], ["H", 1.0, 0.3333, 0.3484], ["Ga", 0.9986, 0.5014, 0.9993], ["Ga", 0.1703, 0.8364, 0.0006], ["Ga", 0.0036, 0.0047, 0.0001], ["Ga", 0.1685, 0.3346, 0.9999], ["Ga", 0.3351, 0.6637, 0.9983], ["Ga", 0.3366, 0.1681, 0.0009], ["Ga", 0.5023, 0.5, 0.9979], ["Ga", 0.6663, 0.8324, 0.0008], ["Ga", 0.5021, 0.0014, 0.0], ["Ga", 0.6675, 0.3334, 0.998], ["Ga", 0.8359, 0.6719, 0.0022], ["Ga", 0.8334, 0.167, 0.0015], ["N", 0.1673, 0.6654, 0.0134], ["N", 0.3368, 0.0017, 0.0143], ["N", 0.1704, 0.1693, 0.0144], ["N", 0.3369, 0.4995, 0.0137], ["N", 0.4988, 0.8325, 0.0134], ["N", 0.5045, 0.3364, 0.0136], ["N", 0.6661, 0.665, 0.0146], ["N", 0.8338, 0.0002, 0.0141], ["N", 0.6687, 0.1697, 0.0142], ["N", 0.8334, 0.5016, 0.0132], ["N", 0.0032, 0.8378, 0.0148], ["N", 0.0007, 0.3364, 0.0135], ["Ga", 0.1669, 0.6662, 0.056], ["Ga", 0.334, 0.0003, 0.0566], ["Ga", 0.1674, 0.1672, 0.0566], ["Ga", 0.3344, 0.5001, 0.056], ["Ga", 0.4992, 0.8329, 0.0561], ["Ga", 0.5012, 0.3347, 0.056], ["Ga", 0.6656, 0.6656, 0.0566], ["Ga", 0.8334, 0.9997, 0.0566], ["Ga", 0.6667, 0.1675, 0.0565], ["Ga", 0.833, 0.4995, 0.0561], ["Ga", 0.0007, 0.8344, 0.0569], ["Ga", 0.0005, 0.3343, 0.0563], ["N", 0.0, 0.5, 0.0705], ["N", 0.1667, 0.8333, 0.0705], ["N", 0.0, 0.0, 0.0705], ["N", 0.1667, 0.3333, 0.0705], ["N", 0.3333, 0.6667, 0.0705], ["N", 0.3333, 0.1667, 0.0705], ["N", 0.5, 0.5, 0.0705], ["N", 0.6667, 0.8333, 0.0705], ["N", 0.5, 0.0, 0.0705], ["N", 0.6667, 0.3333, 0.0705], ["N", 0.8333, 0.6667, 0.0705], ["N", 0.8333, 0.1667, 0.0705], ["Ga", 0.0, 0.5, 0.113], ["Ga", 0.1667, 0.8333, 0.113], ["Ga", 0.0, 0.0, 0.113], ["Ga", 0.1667, 0.3333, 0.113], ["Ga", 0.3333, 0.6667, 0.113], ["Ga", 0.3333, 0.1667, 0.113], ["Ga", 0.5, 0.5, 0.113], ["Ga", 0.6667, 0.8333, 0.113], ["Ga", 0.5, 0.0, 0.113], ["Ga", 0.6667, 0.3333, 0.113], ["Ga", 0.8333, 0.6667, 0.113], ["Ga", 0.8333, 0.1667, 0.113], ["N", 0.1667, 0.6667, 0.127], ["N", 0.3333, 1.0, 0.127], ["N", 0.1667, 0.1667, 0.127], ["N", 0.3333, 0.5, 0.127], ["N", 0.5, 0.8333, 0.127], ["N", 0.5, 0.3333, 0.127], ["N", 0.6667, 0.6667, 0.127], ["N", 0.8333, 1.0, 0.127], ["N", 0.6667, 0.1667, 0.127], ["N", 0.8333, 0.5, 0.127], ["N", 0.0, 0.8333, 0.127], ["N", 1.0, 0.3333, 0.127], ["Ga", 0.1667, 0.6667, 0.1696], ["Ga", 0.3333, 1.0, 0.1696], ["Ga", 0.1667, 0.1667, 0.1696], ["Ga", 0.3333, 0.5, 0.1696], ["Ga", 0.5, 0.8333, 0.1696], ["Ga", 0.5, 0.3333, 0.1696], ["Ga", 0.6667, 0.6667, 0.1696], ["Ga", 0.8333, 1.0, 0.1696], ["Ga", 0.6667, 0.1667, 0.1696], ["Ga", 0.8333, 0.5, 0.1696], ["Ga", 0.0, 0.8333, 0.1696], ["Ga", 1.0, 0.3333, 0.1696], ["N", 0.0, 0.5, 0.1835], ["N", 0.1667, 0.8333, 0.1835], ["N", 0.0, 0.0, 0.1835], ["N", 0.1667, 0.3333, 0.1835], ["N", 0.3333, 0.6667, 0.1835], ["N", 0.3333, 0.1667, 0.1835], ["N", 0.5, 0.5, 0.1835], ["N", 0.6667, 0.8333, 0.1835], ["N", 0.5, 0.0, 0.1835], ["N", 0.6667, 0.3333, 0.1835], ["N", 0.8333, 0.6667, 0.1835], ["N", 0.8333, 0.1667, 0.1835], ["Ga", 0.0, 0.5, 0.2261], ["Ga", 0.1667, 0.8333, 0.2261], ["Ga", 0.0, 0.0, 0.2261], ["Ga", 0.1667, 0.3333, 0.2261], ["Ga", 0.3333, 0.6667, 0.2261], ["Ga", 0.3333, 0.1667, 0.2261], ["Ga", 0.5, 0.5, 0.2261], ["Ga", 0.6667, 0.8333, 0.2261], ["Ga", 0.5, 0.0, 0.2261], ["Ga", 0.6667, 0.3333, 0.2261], ["Ga", 0.8333, 0.6667, 0.2261], ["Ga", 0.8333, 0.1667, 0.2261], ["N", 0.1667, 0.6667, 0.24], ["N", 0.3333, 1.0, 0.24], ["N", 0.1667, 0.1667, 0.24], ["N", 0.3333, 0.5, 0.24], ["N", 0.5, 0.8333, 0.24], ["N", 0.5, 0.3333, 0.24], ["N", 0.6667, 0.6667, 0.24], ["N", 0.8333, 1.0, 0.24], ["N", 0.6667, 0.1667, 0.24], ["N", 0.8333, 0.5, 0.24], ["N", 0.0, 0.8333, 0.24], ["N", 1.0, 0.3333, 0.24], ["H", 0.3333, 1.0, 0.2622], ["H", 0.1667, 0.1667, 0.2622], ["H", 0.3333, 0.5, 0.2622], ["H", 0.5, 0.8333, 0.2622], ["H", 0.6667, 0.6667, 0.2622], ["H", 0.6667, 0.1667, 0.2622], ["H", 0.8333, 0.5, 0.2622], ["H", 0.0, 0.8333, 0.2622], ["H", 1.0, 0.3333, 0.2622], ["O", 0.7784, 0.2201, 0.7948], ["O", 0.9974, 0.4666, 0.6484], ["Ti", 0.9487, 0.3699, 0.7756], ["O", 0.19, 0.3388, 0.8501], ["N", 0.2885, 0.2768, 0.6972], ["Ti", 0.8913, 0.8764, 0.8189], ["Ti", 0.7652, 0.7777, 0.7307], ["O", 0.8396, 0.1643, 0.9604], ["N", 0.8864, 0.5666, 0.86], ["O", 0.2191, 0.7615, 0.803], ["Ti", 0.016, 0.8551, 0.9452], ["N", 0.7288, 0.8812, 0.7009], ["O", 0.6686, 0.6228, 0.8582], ["N", 0.4625, 0.5963, 0.8143], ["Ti", 0.6844, 0.186, 0.6777], ["Ti", 0.4775, 0.3054, 0.9363], ["Al", 0.795, 0.0931, 0.8223], ["Ti", 0.9971, 0.5048, 0.7184], ["O", 0.6588, 0.7984, 0.9617], ["O", 0.3117, 0.1715, 0.649], ["O", 0.1395, 0.3114, 0.6472], ["O", 0.1651, 0.5862, 0.8514], ["O", 0.9673, 0.7556, 0.8077], ["O", 0.011, 0.8367, 0.9062], ["O", 0.9593, 0.8403, 0.7052], ["O", 0.6103, 0.9663, 0.807], ["Ti", 0.6741, 0.676, 0.669], ["N", 0.6143, 0.067, 0.7105], ["Ti", 0.6752, 0.6739, 0.9411], ["N", 0.1389, 0.4481, 0.7008], ["O", 0.6677, 0.6124, 0.7084], ["N", 0.8347, 0.6805, 0.6542], ["Ti", 0.8406, 0.0012, 0.672], ["N", 0.6322, 0.8005, 0.7527], ["Ti", 0.0762, 0.4, 0.8375], ["O", 0.7028, 0.8422, 0.6476], ["Ti", 0.5457, 0.8485, 0.719], ["O", 0.5384, 0.0224, 0.9608], ["O", 0.5147, 0.2204, 0.9036], ["Ti", 0.3018, 0.4559, 0.7896], ["O", 0.3777, 0.8367, 0.6938], ["Ti", 0.5598, 0.7753, 0.7912], ["O", 0.827, 0.6842, 0.7554], ["Ti", 0.8433, 0.5834, 0.7862], ["Ti", 0.9927, 0.3342, 0.6707], ["Ti", 0.2088, 0.2774, 0.8855], ["N", 0.8825, 0.272, 0.8478], ["O", 0.9282, 0.8672, 0.8582], ["N", 0.1564, 0.3255, 0.9585], ["N", 0.4137, 0.8835, 0.7496], ["O", 0.7171, 0.7791, 0.8081], ["Ti", 0.2617, 0.7258, 0.7675], ["N", 0.02, 0.188, 0.9006], ["O", 0.871, 0.5624, 0.7048], ["Ti", 0.15, 0.3094, 0.7234], ["Ti", 0.4447, 0.2055, 0.8666], ["N", 0.1086, 0.3958, 0.7981], ["O", 0.4441, 0.6644, 0.7055], ["O", 0.9218, 0.048, 0.8102], ["O", 0.7003, 0.7645, 0.9058], ["Ti", 0.4255, 0.3032, 0.7677], ["O", 0.3716, 0.1804, 0.9615], ["O", 0.2692, 0.4885, 0.9001], ["O", 0.9899, 0.3012, 0.7448], ["O", 0.5782, 0.3153, 0.7106], ["Ti", 0.8189, 0.6706, 0.8792], ["Ti", 0.7916, 0.4087, 0.8367], ["Al", 0.097, 0.9338, 0.8746], ["Ti", 0.4659, 0.0543, 0.7325], ["O", 0.3162, 0.6443, 0.6492], ["N", 0.3075, 0.6288, 0.9574], ["O", 0.6246, 0.2948, 0.6549], ["N", 0.8149, 0.1495, 0.6541], ["O", 0.172, 0.8494, 0.6539], ["N", 0.2795, 0.3447, 0.7546], ["Ti", 0.5432, 0.4999, 0.8299], ["Ti", 0.2888, 0.6443, 0.6867], ["O", 0.7585, 0.001, 0.8579], ["O", 0.3332, 0.315, 0.9166], ["N", 0.5053, 0.4986, 0.9546], ["N", 0.7024, 0.4842, 0.812], ["N", 0.687, 0.034, 0.908], ["O", 0.4499, 0.3655, 0.861], ["Ti", 0.0859, 0.6996, 0.8322], ["O", 0.9863, 0.5202, 0.957], ["N", 0.6757, 0.3297, 0.9557], ["O", 0.0892, 0.5774, 0.7542], ["O", 0.1823, 0.6842, 0.9066], ["Ti", 0.1562, 0.1793, 0.6674], ["N", 0.1581, 0.8275, 0.9597], ["Ti", 0.7049, 0.4782, 0.7289], ["O", 0.8447, 0.7032, 0.9613], ["Ti", 0.3139, 0.4723, 0.9392], ["O", 0.8559, 0.3259, 0.6961], ["O", 0.9458, 0.5039, 0.8089], ["O", 0.395, 0.3449, 0.8037], ["Ti", 0.4302, 0.2528, 0.6833], ["O", 0.9978, 0.0104, 0.6501], ["O", 0.2298, 0.1117, 0.8742], ["Ti", 0.6769, 0.1398, 0.9386], ["Ti", 0.9856, 0.7313, 0.6822], ["O", 0.1171, 0.6657, 0.6977], ["O", 0.4536, 0.7707, 0.879], ["O", 0.36, 0.6379, 0.7725], ["Ti", 0.0035, 0.1684, 0.9426], ["O", 0.3592, 0.0676, 0.6982], ["N", 0.5676, 0.2017, 0.837], ["O", 0.1652, 0.846, 0.8552], ["O", 0.0108, 0.1606, 0.6945], ["Al", 0.2778, 0.639, 0.8827], ["Ti", 0.6365, 0.8728, 0.8859], ["Ti", 0.5776, 0.1266, 0.8003], ["O", 0.5825, 0.4592, 0.7582], ["Al", 0.3403, 0.9393, 0.6713], ["O", 0.8266, 0.3076, 0.9102], ["Ti", 0.8225, 0.4457, 0.9319], ["Ti", 0.8487, 0.1734, 0.8845], ["N", 0.4827, 0.1585, 0.7691], ["Ti", 0.1717, 0.6733, 0.9443], ["O", 0.8286, 0.4417, 0.7548], ["O", 0.5316, 0.5272, 0.651], ["O", 0.4941, 0.0196, 0.6506], ["O", 0.7557, 0.5544, 0.9144], ["N", 0.0128, 0.0151, 0.9585]]}, "definitions": "The barrier for holes is the channel's valence edge less the insulator's, and that for electrons is the insulator's conduction edge less the channel's. By our own rule, the glass's valence edge passes over one filled level for every 20 anions, which in oxides usually puts it 0.2 to 0.7 eV under the highest, and with nitrogen can put it further. Its conduction edge passes over up to as many empty levels that are spread over fewer than ten atoms.", "run_times": ["r²SCAN and HSE06 on the channel's crystal (4 atoms): 11 s on 16 vCPUs (Intel Xeon).", "melt, quench and vibrations of the glass with PET-MAD, 6 runs (108 atoms): 963 to 1,600 s each on 4 vCPUs (AMD EPYC, Intel Xeon).", "r²SCAN relaxation of the glass in the DFT code, 6 runs (108 atoms): 218 to 569 s each on 16 vCPUs (Intel Xeon).", "levels of the glass in the DFT code, once with HSE06 and twice with dielectric-dependent PBE0, 6 runs (108 atoms): 482 to 728 s each on 16 vCPUs (Intel Xeon).", "melt and quench of the insulator on the channel with PET-MAD, 10 runs (292 atoms): 790 to 1,456 s each on 16 vCPUs (AMD EPYC, Intel Xeon).", "r²SCAN relaxation of the stack in the DFT code, 10 runs (382 atoms): 451 to 1,203 s each on 16 vCPUs (Intel Xeon)."]}